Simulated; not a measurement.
{"formula": "Mn(BH4)2", "space_group": "I4_1/acd", "property": "magnetic ordering temperature, exchange couplings and magnons", "method": {"name": "r²SCAN linear response, with a classical Monte Carlo", "program": "The DFT code and UppASD 6.0.2"}, "notes": ["These values belong to the calculated collinear order, which may well not be the real one, and another order would have others.", "The spins are turned slightly, with all the electrons free to relax, and the energy is mapped on E = −Σ J e·e over pairs of unit vectors, so a positive J favours parallel spins.", "The magnons are from linear spin-wave theory without anisotropy.", "The Curie–Weiss temperature is much rougher than an ordering temperature, and can have the wrong sign where couplings compete.", "A coupling's neighbours are the number of such pairs that an atom of its first site has, on average.", "With the same couplings, quantum spins S would have mean-field and Curie–Weiss temperatures (S + 1)/S times as large as these classical ones.", "The remaining notes are on the crystal's structure and ground state.", "r²SCAN can choose the wrong magnetic order, or give one to a crystal that really has none."], "caution": "The crystal's structure or ground state is in some doubt; see the notes after the results.", "values": {"neel_temperature_K": 94, "mean_field_temperature_K": 149, "curie_weiss_temperature_K": -167, "model_keeps_the_order": true, "magnon_bandwidth_meV": 15, "fastest_magnon_speed_km_per_s": 7.3, "mean_spins_with_what_they_induce_μB": {"Mn": 4.96}, "chief_couplings": [{"pair": "Mn–Mn", "distance_Å": 4.89, "neighbours": 4, "spins": "opposed", "J_meV": -9.7}, {"pair": "Mn–Mn", "distance_Å": 4.89, "neighbours": 4, "spins": "parallel", "J_meV": -0.5}, {"pair": "Mn–Mn", "distance_Å": 5.43, "neighbours": 4, "spins": "opposed", "J_meV": -0.32}, {"pair": "Mn–Mn", "distance_Å": 6.05, "neighbours": 2, "spins": "opposed", "J_meV": -0.35}]}, "structure": {"origin_choice": 2, "cell": {"a": 7.684, "c": 12.105}, "sites": [["Mn", "8a", 0, 0.25, 0.375], ["B", "16e", 0.0213, 0, 0.25], ["H", "32g", 0.0742, 0.0071, 0.831], ["H", "32g", 0.115, 0.1271, 0.2377]], "relaxed_in": "r²SCAN", "starting_structure": "a calculated one from the Materials Cloud three-dimensional crystals database, as copied in the data set Massive Atomic Diversity"}, "ground_state": {"method": "r²SCAN", "program": "dft", "energy_above_hull_meV_per_atom": 0, "magnetic_order": "antiferromagnetic"}, "notes_on_the_results": {"notes": ["In this calculation it is an insulator.", "All of one atom's couplings add up to: Mn +38.4 meV. In such a sum each counts as positive where it favours this order. The model fades them out between 7 and 14 Å, and each sum is of the faded ones, though the chief couplings are given whole. In the model, parallel spins lie 41 meV per spin above this order, with the structure held.", "In the model this order is stable against every small turn, so no spiral, canting or other order lies lower.", "The response is on a k-mesh of 75 points, with a smearing of 0.05 eV.", "For Cr, Mn, Fe and Ni, r²SCAN's couplings are usually too strong (judging by Alaei et al., arXiv:2504.15764). Classical spins order too low, which partly hides that in the temperature.", "The remaining notes are on the crystal's structure and ground state.", "Without a U, the gap in r²SCAN of a compound with moments on an open d shell can be several times too narrow."]}, "run_times": {"this_property": ["r²SCAN single point (44 atoms, 75 k-points, spin-polarised, light settings): 7 s on 16 vCPUs (AMD EPYC).", "r²SCAN single point with exchange couplings (44 atoms, 75 k-points, spin-polarised): 69 s on 16 vCPUs (Intel Xeon).", "UppASD, classical Heisenberg Monte Carlo temperature scan with the model's ground state and spin waves (4 spins and 256 couplings per cell, supercells of some thousands of spins): 93 s on 2 vCPUs (AMD EPYC).", "Together these used 23 vCPU-minutes."]}}